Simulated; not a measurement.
{"fragment": "Zn(C2H5)2Cl", "formula": "ZnC4H10Cl", "face": "Co(0001)", "about": "Part of a network of reactions for the thermal atomic layer deposition of Co on itself. The slab was cut from the crystal at rev-vdW-DF2's lattice (a = 2.478, c = 4.003 Å), and is 6.0 Å thick, with its lowest 50% of atoms held. It's a magnet in rev-vdW-DF2, with up to 1.7 μB on an atom, and the learned potentials that proposed its structures take no spin. In rev-vdW-DF2's tests of this slab with Cl, CO and an adatom, a finer k-mesh than the energies' moved an energy of adsorption by up to 0.02 eV (1.2%), a wider cell (where the site was the same) by 0.01 eV (0.7%), and more held layers by 0.02 eV (0.9%), where the percentages are of those energies' mean size. r²SCAN+rVV10 makes the clean slab a stronger magnet than rev-vdW-DF2 does (1.80 μB an atom against 1.67), and can stand apart on it: counted from CH₄ and H₂, it puts a C atom 0.67 eV higher, against at most 0.13 on the pure metals without spin.", "method": "Plane-wave PAW DFT. rev-vdW-DF2 made the structures and vibrations, from starts that learned potentials proposed, and r²SCAN+rVV10, optB88-vdW and RPBE are single points on those structures. optB88-vdW is close kin to rev-vdW-DF2, so their agreement shows little, and RPBE has no dispersion, so it binds large fragments too weakly. A star marks what is adsorbed. Each fragment is alone in its cell on a clean face, where a film that grows is crowded and rough. Energies are electronic, with no zero-point energy unless they say so. The slab is Co64, with its lowest 32 atoms held, in a cell of 0.85 nm² by 25 Å, with a dipole correction. Its k-mesh is 2×2 shifted for structures and 3×3 shifted for energies, which are extrapolated from a Gaussian smearing of 0.2 eV. Each energy had a search for lower electronic states. rev-vdW-DF2's also tested for a magnet, and the other methods have spin only where it found one. Free molecules and solids were relaxed in rev-vdW-DF2 too, in cells and meshes of their own, and each method has one cutoff for them and the slab. Atoms count as bonded within 1.22 times the sum of their covalent radii plus 0.1 Å, and hollows of different stacking aren't told apart. Wavenumbers are with the slab held still, so by the reduced mass the stretch of a bond to one of its atoms is too low, by up to about half where that atom is much the lighter.", "search": "The learned potential PET-MAD relaxed 112 starts, which were made by docking it at random sites. Another learned potential relaxed 144 more starts. DFT relaxed 2 of the proposed structures.", "known_errors": ["Against 9 binding energies of H, O and small molecules on Ru, Rh and Ir, derived from measurements, the mean absolute error was 0.33 eV (29% of the mean size) in rev-vdW-DF2, 0.49 (43%) in r²SCAN+rVV10, 0.33 (29%) in optB88-vdW and 0.29 (25%) in RPBE. In rev-vdW-DF2, all of them were too strong. RPBE's error is mostly that of NH₃ and two alkanes, which it binds too weakly or not at all. In rev-vdW-DF2, 7 differences between them of over 0.2 eV (0.61 on average) were 25% off, and 100% had the right sign. So rev-vdW-DF2 missed our pass mark (0.2 eV and 25%, with differences under 50% off and 85% right in sign). Trends between faces are barely tested. No measured case had a halogen, a precursor or a large ligand, or was on Mo or a compound.", "In all 26 whole reactions that were checked against tabulated enthalpies (of metal halides, carbonyls and RuO₄), all four methods put the way from the gaseous precursor to the film too far uphill, by a mean 1.6 to 1.9 eV a molecule (47% to 57% of the mean size). Their spread doesn't show this error, and how it's shared among the steps is unknown.", "A random 75 early fragments were searched again, about three times as hard and from another seed. In rev-vdW-DF2 that found a state over 0.1 eV lower (3% of a mean formation energy) in 6 of them, by at most 0.8 eV. The larger ones among them had had about 50 to 65 starts on PET-MAD, where later ones have 112."], "first_starts_that_became_something_else_on_PET-MAD": {"Zn(C2H5)* + C2H5* + Cl*": 105, "Zn(C2H5)2* + Cl*": 3, "Zn(C2H5)* + CH3C* + Cl* + 2 H*": 3, "ZnCl* + 2 C2H5*": 1}, "outcome": "No minimum was found in which it stays whole. In rev-vdW-DF2 the lowest of its starts relaxed to Zn(C2H5)* + C2H5* + Cl*.", "run_times": ["a search for a fragment's poses with the learned potential PET-MAD (80 atoms): 645 s on 16 vCPUs (Intel Xeon).", "relaxations with a learned potential, and not DFT (80 atoms): 47 s on one shared H100.", "rev-vdW-DF2 relaxation of a slab, 3 runs (64 to 80 atoms): 82 to 1,059 s each on 16 vCPUs (AMD EPYC, Intel Xeon).", "rev-vdW-DF2 single point on a slab, with a search for lower electronic states, 2 runs (64 atoms): 125 to 431 s each on 16 vCPUs (AMD EPYC, Intel Xeon).", "r²SCAN+rVV10 single point on a slab, with a search for lower electronic states (64 atoms): 301 s on 16 vCPUs (AMD EPYC).", "optB88-vdW single point on a slab, with a search for lower electronic states (64 atoms): 136 s on 16 vCPUs (AMD EPYC).", "RPBE single point on a slab, with a search for lower electronic states (64 atoms): 103 s on 16 vCPUs (AMD EPYC)."]}